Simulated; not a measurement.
{"series": "X–H + NH₃ → X–NH₂ + H₂ (X is the site's own atom), at the dangling bond that H114 leaves in a stack of HfO₂/SiO₂ on Si(001), and in stacks of the same bonding, by the channel's share of Ge", "what_changes": "the channel's share of Ge", "about": "These values are gathered from the members' own records, and the series may have further members that aren't given here. A pair of members is compared in the methods that have both. The methods disagree on it if two put it in opposite orders, each by more than any stated margin, and it's otherwise too close to tell if one is within that margin. Signs are counted likewise. A percentage is null where the mean size is within the margin. Agreement between methods doesn't show that they're right.", "quantities": [{"quantity": "the barrier from the start, in eV", "methods_and_checks": ["Plane-wave PAW DFT, with waves that fade out about a cutoff of 510 eV and end at 561, the one k-point (¼, ¼, ¼) and 0.01 eV of Gaussian smearing. A learned potential proposed each route, and r²SCAN and HSE06 each relaxed its ends and its elastic band, unless a member's note says otherwise. The other hybrids are single points on HSE06's path, and the other functionals on r²SCAN's. Each member has its own lowest route, so the partner atoms can differ, as well as what the series changes. A route has a start and an end. Each is this route's own local minimum, with the reactants or the products side by side, and their lowest form can lie well under it. Against 10 measured activation energies of H₂'s reaction with dangling bonds and of the H's loss, with zero-point terms, HSE06 was 0.35 eV off on average (16% of their size). That missed our marks, but beat predicting no change between like cases. The others' mean misses were: HISS 0.36 eV (17%), r²SCAN 0.39 eV (18%). At the Si and Ge of a channel, its barriers counted from H₂ in the gas were on average 0.33 eV too low (21%), and its energies to free an H atom 0.48 eV too high (18%). Some of the measured barriers count from H₂ dissolved in the oxide, which could move that first error by 0.1 eV (6%) either way. Those are all in Si, SiGe, SiC or SiO₂, and no other material's, passivant's or step's energy was checked."], "members": [{"member": "0%: a dangling bond on Si, backed by two Si and one O, with Si", "note": "In HSE06 the molecule starts bonded to Hf266, 1.30 eV under the separated parts, so the barrier from the start includes freeing it from there. In r²SCAN another route's end, with the products placed otherwise, lies 0.57 eV under this one's, so the barrier from there is that much higher.", "HSE06": 2.67, "HISS": 2.88, "r²SCAN": 2.7, "r²SCAN+rVV10": 2.72, "RPBE": 2.5}, {"member": "25%: a dangling bond on Si, backed by two Ge and one O, with Si₀.₇₅Ge₀.₂₅", "note": "In HSE06 the molecule starts bonded to Hf266, 1.29 eV under the separated parts, so the barrier from the start includes freeing it from there. In r²SCAN another route's end, with the products placed otherwise, lies 0.29 eV under this one's, so the barrier from there is that much higher.", "HSE06": 2.73, "HISS": 2.94, "r²SCAN": 2.75, "r²SCAN+rVV10": 2.77, "RPBE": 2.55}], "agreement": {"margin": 0.05, "all methods": {"on_each_member's_sign": {"agree": 2, "disagree": 0}, "on_each_pair's_order": {"agree": 0, "disagree": 0, "too_close_to_tell": 1}}, "HISS against HSE06": {"on_each_member's_sign": {"agree": 2, "disagree": 0}, "on_each_pair's_order": {"agree": 1, "disagree": 0}, "mean_difference": 0.21, "mean_absolute_difference_as_percent_of_the_mean_size": 7.8, "mean_absolute_difference_in_changes_between_members_as_percent_of_their_mean_size": 0.0}, "r²SCAN against HSE06": {"on_each_member's_sign": {"agree": 2, "disagree": 0}, "on_each_pair's_order": {"agree": 0, "disagree": 0, "too_close_to_tell": 1}, "mean_difference": 0.025, "mean_absolute_difference_as_percent_of_the_mean_size": 0.9, "mean_absolute_difference_in_changes_between_members_as_percent_of_their_mean_size": 16.7}, "r²SCAN+rVV10 against HSE06": {"on_each_member's_sign": {"agree": 2, "disagree": 0}, "on_each_pair's_order": {"agree": 0, "disagree": 0, "too_close_to_tell": 1}, "mean_difference": 0.045, "mean_absolute_difference_as_percent_of_the_mean_size": 1.7, "mean_absolute_difference_in_changes_between_members_as_percent_of_their_mean_size": 16.7}, "RPBE against HSE06": {"on_each_member's_sign": {"agree": 2, "disagree": 0}, "on_each_pair's_order": {"agree": 0, "disagree": 0, "too_close_to_tell": 1}, "mean_difference": -0.175, "mean_absolute_difference_as_percent_of_the_mean_size": 6.5, "mean_absolute_difference_in_changes_between_members_as_percent_of_their_mean_size": 16.7}}}, {"quantity": "the reverse barrier, in eV", "methods_and_checks": ["Plane-wave PAW DFT, with waves that fade out about a cutoff of 510 eV and end at 561, the one k-point (¼, ¼, ¼) and 0.01 eV of Gaussian smearing. A learned potential proposed each route, and r²SCAN and HSE06 each relaxed its ends and its elastic band, unless a member's note says otherwise. The other hybrids are single points on HSE06's path, and the other functionals on r²SCAN's. Each member has its own lowest route, so the partner atoms can differ, as well as what the series changes. A route has a start and an end. Each is this route's own local minimum, with the reactants or the products side by side, and their lowest form can lie well under it. Against 10 measured activation energies of H₂'s reaction with dangling bonds and of the H's loss, with zero-point terms, HSE06 was 0.35 eV off on average (16% of their size). That missed our marks, but beat predicting no change between like cases. The others' mean misses were: HISS 0.36 eV (17%), r²SCAN 0.39 eV (18%). At the Si and Ge of a channel, its barriers counted from H₂ in the gas were on average 0.33 eV too low (21%), and its energies to free an H atom 0.48 eV too high (18%). Some of the measured barriers count from H₂ dissolved in the oxide, which could move that first error by 0.1 eV (6%) either way. Those are all in Si, SiGe, SiC or SiO₂, and no other material's, passivant's or step's energy was checked."], "members": [{"member": "0%: a dangling bond on Si, backed by two Si and one O, with Si", "note": "In HSE06 the molecule starts bonded to Hf266, 1.30 eV under the separated parts, so the barrier from the start includes freeing it from there. In r²SCAN another route's end, with the products placed otherwise, lies 0.57 eV under this one's, so the barrier from there is that much higher.", "HSE06": 1.02, "HISS": 1.17, "r²SCAN": 1.07, "r²SCAN+rVV10": 1.07, "RPBE": 0.92}, {"member": "25%: a dangling bond on Si, backed by two Ge and one O, with Si₀.₇₅Ge₀.₂₅", "note": "In HSE06 the molecule starts bonded to Hf266, 1.29 eV under the separated parts, so the barrier from the start includes freeing it from there. In r²SCAN another route's end, with the products placed otherwise, lies 0.29 eV under this one's, so the barrier from there is that much higher.", "HSE06": 1.33, "HISS": 1.48, "r²SCAN": 1.41, "r²SCAN+rVV10": 1.41, "RPBE": 1.25}], "agreement": {"margin": 0.05, "all methods": {"on_each_member's_sign": {"agree": 2, "disagree": 0}, "on_each_pair's_order": {"agree": 1, "disagree": 0}}, "HISS against HSE06": {"on_each_member's_sign": {"agree": 2, "disagree": 0}, "on_each_pair's_order": {"agree": 1, "disagree": 0}, "mean_difference": 0.15, "mean_absolute_difference_as_percent_of_the_mean_size": 12.8, "mean_absolute_difference_in_changes_between_members_as_percent_of_their_mean_size": 0.0}, "r²SCAN against HSE06": {"on_each_member's_sign": {"agree": 2, "disagree": 0}, "on_each_pair's_order": {"agree": 1, "disagree": 0}, "mean_difference": 0.065, "mean_absolute_difference_as_percent_of_the_mean_size": 5.5, "mean_absolute_difference_in_changes_between_members_as_percent_of_their_mean_size": 9.7}, "r²SCAN+rVV10 against HSE06": {"on_each_member's_sign": {"agree": 2, "disagree": 0}, "on_each_pair's_order": {"agree": 1, "disagree": 0}, "mean_difference": 0.065, "mean_absolute_difference_as_percent_of_the_mean_size": 5.5, "mean_absolute_difference_in_changes_between_members_as_percent_of_their_mean_size": 9.7}, "RPBE against HSE06": {"on_each_member's_sign": {"agree": 2, "disagree": 0}, "on_each_pair's_order": {"agree": 1, "disagree": 0}, "mean_difference": -0.09, "mean_absolute_difference_as_percent_of_the_mean_size": 7.7, "mean_absolute_difference_in_changes_between_members_as_percent_of_their_mean_size": 6.5}}}, {"quantity": "the reaction energy, in eV", "methods_and_checks": ["Plane-wave PAW DFT, with waves that fade out about a cutoff of 510 eV and end at 561, the one k-point (¼, ¼, ¼) and 0.01 eV of Gaussian smearing. A learned potential proposed each route, and r²SCAN and HSE06 each relaxed its ends and its elastic band, unless a member's note says otherwise. The other hybrids are single points on HSE06's path, and the other functionals on r²SCAN's. Each member has its own lowest route, so the partner atoms can differ, as well as what the series changes. A route has a start and an end. Each is this route's own local minimum, with the reactants or the products side by side, and their lowest form can lie well under it. Against 10 measured activation energies of H₂'s reaction with dangling bonds and of the H's loss, with zero-point terms, HSE06 was 0.35 eV off on average (16% of their size). That missed our marks, but beat predicting no change between like cases. The others' mean misses were: HISS 0.36 eV (17%), r²SCAN 0.39 eV (18%). At the Si and Ge of a channel, its barriers counted from H₂ in the gas were on average 0.33 eV too low (21%), and its energies to free an H atom 0.48 eV too high (18%). Some of the measured barriers count from H₂ dissolved in the oxide, which could move that first error by 0.1 eV (6%) either way. Those are all in Si, SiGe, SiC or SiO₂, and no other material's, passivant's or step's energy was checked."], "members": [{"member": "0%: a dangling bond on Si, backed by two Si and one O, with Si", "note": "In HSE06 the molecule starts bonded to Hf266, 1.30 eV under the separated parts, so the barrier from the start includes freeing it from there. In r²SCAN another route's end, with the products placed otherwise, lies 0.57 eV under this one's, so the barrier from there is that much higher.", "HSE06": 1.65, "HISS": 1.71, "r²SCAN": 1.63, "r²SCAN+rVV10": 1.65, "RPBE": 1.58}, {"member": "25%: a dangling bond on Si, backed by two Ge and one O, with Si₀.₇₅Ge₀.₂₅", "note": "In HSE06 the molecule starts bonded to Hf266, 1.29 eV under the separated parts, so the barrier from the start includes freeing it from there. In r²SCAN another route's end, with the products placed otherwise, lies 0.29 eV under this one's, so the barrier from there is that much higher.", "HSE06": 1.4, "HISS": 1.46, "r²SCAN": 1.34, "r²SCAN+rVV10": 1.35, "RPBE": 1.3}], "agreement": {"margin": 0.05, "all methods": {"on_each_member's_sign": {"agree": 2, "disagree": 0}, "on_each_pair's_order": {"agree": 1, "disagree": 0}}, "HISS against HSE06": {"on_each_member's_sign": {"agree": 2, "disagree": 0}, "on_each_pair's_order": {"agree": 1, "disagree": 0}, "mean_difference": 0.06, "mean_absolute_difference_as_percent_of_the_mean_size": 3.9, "mean_absolute_difference_in_changes_between_members_as_percent_of_their_mean_size": 0.0}, "r²SCAN against HSE06": {"on_each_member's_sign": {"agree": 2, "disagree": 0}, "on_each_pair's_order": {"agree": 1, "disagree": 0}, "mean_difference": -0.04, "mean_absolute_difference_as_percent_of_the_mean_size": 2.6, "mean_absolute_difference_in_changes_between_members_as_percent_of_their_mean_size": 16.0}, "r²SCAN+rVV10 against HSE06": {"on_each_member's_sign": {"agree": 2, "disagree": 0}, "on_each_pair's_order": {"agree": 1, "disagree": 0}, "mean_difference": -0.025, "mean_absolute_difference_as_percent_of_the_mean_size": 1.6, "mean_absolute_difference_in_changes_between_members_as_percent_of_their_mean_size": 20.0}, "RPBE against HSE06": {"on_each_member's_sign": {"agree": 2, "disagree": 0}, "on_each_pair's_order": {"agree": 1, "disagree": 0}, "mean_difference": -0.085, "mean_absolute_difference_as_percent_of_the_mean_size": 5.6, "mean_absolute_difference_in_changes_between_members_as_percent_of_their_mean_size": 12.0}}}, {"quantity": "the top's height over the separated reactants, with the site neutral, any molecule in the gas and any carrier at the band edge of the material that each member names, in eV", "methods_and_checks": ["Plane-wave PAW DFT, with waves that fade out about a cutoff of 510 eV and end at 561, the one k-point (¼, ¼, ¼) and 0.01 eV of Gaussian smearing. A learned potential proposed each route, and r²SCAN and HSE06 each relaxed its ends and its elastic band, unless a member's note says otherwise. The other hybrids are single points on HSE06's path, and the other functionals on r²SCAN's. Each member has its own lowest route, so the partner atoms can differ, as well as what the series changes. A route has a start and an end. Each is this route's own local minimum, with the reactants or the products side by side, and their lowest form can lie well under it. Against 10 measured activation energies of H₂'s reaction with dangling bonds and of the H's loss, with zero-point terms, HSE06 was 0.35 eV off on average (16% of their size). That missed our marks, but beat predicting no change between like cases. The others' mean misses were: HISS 0.36 eV (17%), r²SCAN 0.39 eV (18%). At the Si and Ge of a channel, its barriers counted from H₂ in the gas were on average 0.33 eV too low (21%), and its energies to free an H atom 0.48 eV too high (18%). Some of the measured barriers count from H₂ dissolved in the oxide, which could move that first error by 0.1 eV (6%) either way. Those are all in Si, SiGe, SiC or SiO₂, and no other material's, passivant's or step's energy was checked."], "members": [{"member": "0%: a dangling bond on Si, backed by two Si and one O, with Si", "note": "In HSE06 the molecule starts bonded to Hf266, 1.30 eV under the separated parts, so the barrier from the start includes freeing it from there. In r²SCAN another route's end, with the products placed otherwise, lies 0.57 eV under this one's, so the barrier from there is that much higher.", "HSE06": 1.36, "HISS": 1.44, "r²SCAN": 1.18, "r²SCAN+rVV10": 0.93, "RPBE": 1.74}, {"member": "25%: a dangling bond on Si, backed by two Ge and one O, with Si₀.₇₅Ge₀.₂₅", "note": "In HSE06 the molecule starts bonded to Hf266, 1.29 eV under the separated parts, so the barrier from the start includes freeing it from there. In r²SCAN another route's end, with the products placed otherwise, lies 0.29 eV under this one's, so the barrier from there is that much higher.", "HSE06": 1.44, "HISS": 1.51, "r²SCAN": 1.24, "r²SCAN+rVV10": 0.98, "RPBE": 1.81}], "agreement": {"margin": 0.05, "all methods": {"on_each_member's_sign": {"agree": 2, "disagree": 0}, "on_each_pair's_order": {"agree": 0, "disagree": 0, "too_close_to_tell": 1}}, "HISS against HSE06": {"on_each_member's_sign": {"agree": 2, "disagree": 0}, "on_each_pair's_order": {"agree": 1, "disagree": 0}, "mean_difference": 0.075, "mean_absolute_difference_as_percent_of_the_mean_size": 5.4, "mean_absolute_difference_in_changes_between_members_as_percent_of_their_mean_size": 12.5}, "r²SCAN against HSE06": {"on_each_member's_sign": {"agree": 2, "disagree": 0}, "on_each_pair's_order": {"agree": 1, "disagree": 0}, "mean_difference": -0.19, "mean_absolute_difference_as_percent_of_the_mean_size": 13.6, "mean_absolute_difference_in_changes_between_members_as_percent_of_their_mean_size": 25.0}, "r²SCAN+rVV10 against HSE06": {"on_each_member's_sign": {"agree": 2, "disagree": 0}, "on_each_pair's_order": {"agree": 0, "disagree": 0, "too_close_to_tell": 1}, "mean_difference": -0.445, "mean_absolute_difference_as_percent_of_the_mean_size": 31.8, "mean_absolute_difference_in_changes_between_members_as_percent_of_their_mean_size": 37.5}, "RPBE against HSE06": {"on_each_member's_sign": {"agree": 2, "disagree": 0}, "on_each_pair's_order": {"agree": 1, "disagree": 0}, "mean_difference": 0.375, "mean_absolute_difference_as_percent_of_the_mean_size": 26.8, "mean_absolute_difference_in_changes_between_members_as_percent_of_their_mean_size": 12.5}}}]}